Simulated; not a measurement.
{"formula": "AsS2", "space_group": "P2_1", "property": "spontaneous polarisation and its reversal", "method": {"name": "r²SCAN+rVV10, with a search for a non-polar structure from which the Berry phase could be followed, at 0 K", "program": "Our DFT code, with our own scripts for that search", "known_error": "The error of these figures isn't known, since our tests against measurement counted no such run."}, "notes": ["Of six far references that were found, DFT was given only the two that a learned potential, PET-OMat, chose after relaxing each itself. No value here is the potential's.", "The search can miss a real ferroelectric, as in our tests it did NaNO₂, which reverses by turning its groups.", "The remaining notes are on the crystal's structure and ground state.", "The gap in r²SCAN+rVV10 is typically 20 to 30% too narrow, by our tests."], "caution": "Some of these results are doubtful; see the notes after them.", "values": {"spontaneous_polarisation_μC_per_cm2": null, "switching_barrier_upper_bound_meV_per_atom": null, "polar_well_depth_upper_bound_meV_per_atom": null, "ideal_switching_field_upper_bound_MV_per_cm": null}, "structure": {"cell": {"a": 7.154, "b": 10.007, "c": 7.922, "beta": 106.16}, "sites": [["As", "2a", 0.0355, 0, 0.3759], ["As", "2a", 0.1107, 0.5092, 0.1562], ["As", "2a", 0.2676, 0.2839, 0.9375], ["As", "2a", 0.4055, 0.2906, 0.4684], ["S", "2a", 0.0509, 0.2848, 0.6594], ["S", "2a", 0.0532, 0.2877, 0.1117], ["S", "2a", 0.237, 0.9742, 0.6592], ["S", "2a", 0.2693, 0.0007, 0.2194], ["S", "2a", 0.3186, 0.5054, 0.9783], ["S", "2a", 0.3191, 0.5065, 0.4359], ["S", "2a", 0.3616, 0.7885, 0.6858], ["S", "2a", 0.3957, 0.8154, 0.2457]], "relaxed_in": "r²SCAN+rVV10", "starting_structure": "a calculated one from the Materials Project"}, "ground_state": {"method": "r²SCAN+rVV10", "program": "our DFT code", "energy_above_hull_meV_per_atom": 18, "magnetic_order": "none"}, "notes_on_the_results": {"notes": ["This run failed a check, so its figures are only in these notes, as calculated, and aren't given as values. The non-polar structure that was found is so distant that, without a firm path to it, it says little of the polar well.", "No polarisation or barrier is given. The reference is a non-polar structure halfway to the reversed crystal, but a point on the way to it couldn't be calculated. Each atom is taken straight to a nearby place of its kind in the reversed copy, so routes on which a group turns far, and most on which layers slide, aren't tried.", "Relaxed with its symmetry held, the reference has space group P-1, and came out 84.4 meV per atom above the crystal.", "With its own axes and origin, it has a = 7.283 Å, b = 7.537 Å, c = 10.981 Å, alpha = 108.5°, beta = 93.72° and gamma = 105.76°, with As at 1a (0, 0, 0), As at 1c (0, 0.5, 0), As at 2i (0.0822, 0.286, 0.547), As at 2i (0.2243, 0.9419, 0.2547), As at 2i (0.3444, 0.455, 0.2505), S at 2i (0.0031, 0.6289, 0.2426), S at 2i (0.0115, 0.1064, 0.2419), S at 2i (0.2512, 0.8331, 0.039), S at 2i (0.2638, 0.3352, 0.0324), S at 2i (0.2813, 0.593, 0.5729), S at 2i (0.3073, 0.1321, 0.5699), S at 2i (0.4325, 0.7218, 0.76) and S at 2i (0.4413, 0.2588, 0.7608).", "Another reference, in space group P-1, lies 109 meV per atom above the crystal. It gives no firm polarisation, since on the way to it the gap closes, or falls under 0.15 eV, in r²SCAN+rVV10 (whose gaps are usually too narrow). Followed across the little gap that is left, its path gives a polarisation of 30.2 μC/cm² along +b and a barrier of at most 223 meV per atom, which are too unsure to be given as values.", "The calculations for the lowest reference didn't settle, so no depth is given for the polar well.", "The search found only far references, which take a large shear, or a shift of over 1.2 Å for some atom or 0.56 Å as a root mean square. A real crystal may well not switch by so long a route.", "The remaining notes are on the crystal's structure and ground state.", "Only estimates put some other structures of this formula higher, so one may still be lower. They rest partly on a stored DFT result in ABINIT's r²SCAN, shifted by a fit to the scale of our DFT code's r²SCAN+rVV10, and partly on a structure that a learned potential relaxed, and DFT didn't."]}, "run_times": {"this_property": ["The learned potential PET-OMat, screening of polarisation-switching paths (24 atoms, 6 paths): 52 s on 4 vCPUs (AMD EPYC).", "Our DFT code, r²SCAN+rVV10 relaxation, 5 runs (24 atoms): from 17 s (75 k-points, 2 steps) to 40 s (24 k-points, 20 steps) on 16 vCPUs (AMD EPYC), summing to 2.7 min.", "Our DFT code, r²SCAN+rVV10 single point (24 atoms, 75 k-points): 10 s on 16 vCPUs (AMD EPYC).", "Our DFT code, r²SCAN+rVV10 single point with band energies, 7 runs (24 atoms, 60 k-points): from 14 s (bands at 15 k-points) to 35 s (bands at 156 k-points) on 16 vCPUs (AMD EPYC), summing to 2.8 min.", "Our DFT code, r²SCAN+rVV10 single point with Berry-phase polarisation, 27 runs (24 atoms, 48 k-points): 64 s to 2.4 min each on 16 vCPUs (AMD EPYC), summing to 44 min.", "Our DFT code, r²SCAN+rVV10 single point with Berry-phase polarisation, stopped by an error, 2 runs (24 atoms, 48 k-points): 84 s to 1.8 min each on 16 vCPUs (AMD EPYC).", "Together these used 14 vCPU-hours."]}}